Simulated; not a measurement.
{"formula": "LaN", "space_group": "Pmmn", "property": "band gap", "method": {"name": "HSE06, without phonons or spin–orbit coupling, but for the values that name the coupling", "program": "dft", "known_error": "In our tests on 27 semiconductors to which it gave under 1 eV, HSE06 missed the measured gap by 0.2 eV on average."}, "notes": ["HSE06's band edges were sought on its k-mesh, at points where the ground state's bands lie at or near their edges, and where its own levels pointed to a narrower gap. So a place that symmetry doesn't fix is usually taken from those bands, and is only rough.", "In our tests on 16 gaps under 4 eV, HSE06 with the coupling was 0.2 eV narrower than measured on average, and it can be 1 eV narrower in an ionic crystal.", "Coordinates of k are in the reciprocal axes of the conventional cell.", "The remaining notes are on the crystal's structure and ground state.", "A real form can lie above another if it is made at high pressure or temperature. DFT can also misrank two forms, as r²SCAN puts rutile above anatase, and hcp Co above bcc."], "caution": "The crystal's structure or ground state is in some doubt; see the notes after the results.", "structure": {"origin_choice": 2, "cell": {"a": 3.761, "b": 5.29, "c": 3.759}, "sites": [["La", "2a", 0.25, 0.25, 0.2437], ["N", "2b", 0.25, 0.75, 0.2181]], "relaxed_in": "r²SCAN", "starting_structure": "a calculated one from the Alexandria database"}, "values": {"band_gap_eV": 0.9, "gap_type": "indirect", "valence_top_at": "zone-boundary point k = (0.5, 0, 0.5)", "conduction_bottom_at": "near k = (0.42, 0, 0.5)", "least_direct_gap_eV": 0.95, "least_direct_gap_at": "near k = (0.45, 0, 0.49)", "band_gap_with_spin_orbit_eV": 0.83}, "ground_state": {"method": "r²SCAN", "program": "dft", "energy_above_hull_meV_per_atom": 11, "band_gap_eV": 0.33, "magnetic_order": "none"}, "notes_on_the_results": {"notes": ["At their nearest, the two edges' k-points lie 0.13 Å⁻¹ apart.", "The gap with spin–orbit coupling is HSE06's, less the 0.07 eV that the coupling takes from the gap in r²SCAN on this structure.", "The remaining notes are on the crystal's structure and ground state.", "The crystal lies 11 meV per atom above another structure of this formula, one from our own calculations in space group I4mm."]}, "run_times": {"this_property": ["HSE06 single point with band energies (4 atoms, 245 k-points, bands at 4 k-points): 11 s on 16 vCPUs (AMD EPYC).", "r²SCAN+SOC single point with band energies (4 atoms, 200 k-points, with a search for the band edges over many further k-points): 6 s on 16 vCPUs (AMD EPYC).", "Together these used 4.5 vCPU-minutes.", "Of these, the runs added for a study of the band edges with spin–orbit coupling (methods run: r²SCAN+SOC) used 96 vCPU-seconds.", "A calculation may also rest on runs that weren't added for it."]}}